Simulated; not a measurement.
{"formula": "La2O3", "space_group": "Ia-3", "property": "point defect", "of": {"defect": "N on O's site"}, "method": {"name": "HSE06 supercell at one k-point, with the atoms relaxed from where r²SCAN left them after a search in PBEsol, and corrected for its size, with r²SCAN's changes of energy in a larger supercell of 160 atoms", "program": "VASP 6.6.1, with our DFT code for the band gap and the permittivities, and pydefect 0.10.1 for the correction", "known_error": "Only two deep acceptors' levels were checked, which were 0.06 and 0.13 eV deeper than measured; those tests had no larger supercell and no relaxation in the hybrid."}, "notes": ["The remaining notes are on the crystal's structure and ground state.", "The gap in r²SCAN is typically 20 to 30% too narrow, by our tests."], "caution": "Some of these results are doubtful; see the notes after them.", "structure": {"cell": {"a": 11.379}, "sites": [["La", "8a", 0, 0, 0], ["La", "24d", 0.2789, 0, 0.25], ["O", "48e", 0.102, 0.1393, 0.6285]], "relaxed_in": "r²SCAN", "starting_structure": "a calculated one from the Materials Project"}, "values": {"host_band_gap_eV": 4.94, "stable_charges": null, "transition_levels": [{"charges": "+3/+2", "above_valence_band_eV": 1.16, "below_conduction_band_eV": 3.79}, {"charges": "+2/0", "above_valence_band_eV": null, "below_conduction_band_eV": null}, {"charges": "0/-1", "above_valence_band_eV": 2.21, "below_conduction_band_eV": 2.73}], "capture_of_a_carrier": {"charge_before": 0, "captures": "electron", "zero_phonon_line_eV": 2.73, "relaxation_energy_eV": 0.96, "mean_phonon_energy_meV": 45, "huang_rhys_factor": 21.6, "classical_barrier_to_nonradiative_capture_eV": 0.82, "emission_peak_if_radiative_eV": 1.77, "emission_width_at_300_K_eV": 0.58}}, "ground_state": {"method": "r²SCAN", "program": "our DFT code", "energy_above_hull_meV_per_atom": 0, "magnetic_order": "none"}, "notes_on_the_results": {"notes": ["Charges from +3 to −1 were calculated, in a supercell of 80 atoms whose images lie 11.4 Å apart. There, at one mean-value k-point, away from Γ, VASP relaxed 38 defect structures with PBEsol, and then, with r²SCAN, the best at each charge that the defect held. A relaxation stops, often at its first step in the second functional, once it is predicted to gain under 4 meV more in the first or 8 meV in the second, and that gain is counted. One that runs out of steps may have up to 50 meV left. The size correction (after Kumagai and Oba) uses a static permittivity of 17.3.", "VASP then relaxed the perfect cell and five of the defect's structures in HSE06, on the same lattice. The perfect cell's atoms moved by up to 0.01 Å, which gained 0.00 eV, and the defect's structures were given the same moves beforehand. The valence-band top is the perfect cell's highest level, moved by r²SCAN's step from its k-point to the true top. The gap of 4.94 eV is HSE06's by our DFT code on r²SCAN's structure, plus the 0.02 eV by which relaxing widened it at the cell's k-point.", "The study in r²SCAN has these doubts. The closed shell at a charge of +1 came out unstable beside a stable open one, from whose structure it wasn't started. So a lower form or spin of it may have been missed, and its energy and levels aren't settled. The hybrid started only from its structures, so a level beside a charge of +1 isn't settled here either.", "With r²SCAN, VASP also relaxed the states that are stable or nearly so in a larger supercell, of 160 atoms whose images lie 16.1 Å apart, and corrected them likewise. That changed their energies by +0.03 eV at +3, −0.02 eV at +2, −0.06 eV at +1, 0.00 eV at 0 and +0.01 eV at −1. HSE06 wasn't run in that cell, and its energies at those charges are given the same changes.", "As the Fermi level rises through the gap, the defect's charge seems to go from +3 to +2, then 0, then −1. (+3/+2) lies 1.16 eV above the valence-band top and 3.79 eV below the conduction-band bottom. (+2/0) isn't settled, and came out 1.85 eV above the valence-band top and 3.09 eV below the conduction-band bottom. It takes more than one electron at once (negative U), and there the charge +1 lies 0.30 eV higher. (0/−1) lies 2.21 eV above the valence-band top and 2.73 eV below the conduction-band bottom.", "Counting from the valence-band top, the study from r²SCAN's energies, in HSE06's gap of 4.92 eV on r²SCAN's structure, has (+3/+2) at 1.03 eV; (+2/0) at 1.71 eV; (0/−1) at 2.19 eV. Not all of that study's levels are settled.", "At a charge of −1, it has 4 La at 2.37 to 2.44 Å, where O had 4 La at 2.42 to 2.50 Å. At a charge of 0, with one unpaired electron and 80% of the atoms' spin on one N, it has 4 La at 2.44 to 2.58 Å, where O had 4 La at 2.42 to 2.50 Å. At a charge of +2, with one unpaired electron and 68% of the atoms' spin on one N, it has 1 O at 1.37 Å and 1 La at 2.51 Å, where O had 4 La at 2.42 to 2.50 Å (of which 3 La are now 2.74 to 4.43 Å away), and lies 1.9 Å off the site. At a charge of +3, it has 2 O at 1.47 Å, where O had 4 La at 2.42 to 2.50 Å (of which 4 La are now 2.86 to 5.08 Å away), and lies 2.4 Å off the site.", "The defect's own relaxation in HSE06 gained 0.03 eV at +3, 0.04 eV at +2, 0.04 eV at +1, 0.02 eV at 0 and 0.01 eV at −1.", "At a charge of 0 the defect can capture an electron from the conduction-band bottom, which frees 2.73 eV. The atoms then move, by 2.7 amu^½ Å in mass-weighted distance, and give 0.96 eV to phonons, so the emission peaks at 1.77 eV. Of that relaxation, 0.34 eV is the correction for the cell's size, mostly for the ions' polarisation beyond it. The motion and its forces are only those within the cell. By the forces that set off that motion, the phonons' mean energy is 45 meV, and so the Huang–Rhys factor is 22. That makes the band 0.49 eV wide at half its height in the cold, and 0.58 eV at 300 K. The two states' parabolas cross 0.82 eV up, which is the classical barrier to capture without light. Any error in HSE06's gap passes into these energies. Stiff modes rule the phonons' mean energy, so the Huang–Rhys factor is a lower bound. In our one test, HSE06 put the emission of C in GaN 0.6 eV too low.", "Much of the conduction-band bottom lies on La, whose 4f levels r²SCAN misplaces, so the defect's levels are less sure than usual.", "At a charge of +3 it has moved so far that it is really an interstitial beside a vacancy. Only the nearest neighbours are listed, so longer bonds may be left out.", "HSE06 often makes so wide a gap too narrow, by a few tenths of an eV or, in the widest, by over 2 eV, so levels may lie further from one edge or both than is given, and one just inside the true gap may be missed.", "Another form of this crystal is 3 meV per atom lower, so this one may be unstable to a distortion that this supercell can't hold."]}, "run_times": {"this_property": ["Our DFT code, r²SCAN single point (40 atoms, 3×3×3 k-mesh): 14 s on 4 vCPUs (AMD EPYC).", "Our DFT code, HSE06 single point with band energies (40 atoms, 2×2×2 k-mesh, bands at 2 k-points): 3.7 min on 16 vCPUs (AMD EPYC).", "Our DFT code, r²SCAN single point with band energies (40 atoms, 3×3×3 k-mesh, bands at 4 k-points): 11 s on 16 vCPUs (AMD EPYC).", "Our DFT code, r²SCAN DFPT Γ-point phonons, permittivity and Born charges with their ground state (40 atoms, 3×3×3 k-mesh, further k-points of its own for the field's response): 2.3 min on 16 vCPUs (AMD EPYC).", "pydefect, finite-size charge corrections, 48 runs: 2 to 3 s each on 4 vCPUs, summing to 1.9 min.", "Its runs, timed or not, include those on the perfect crystal, and the semilocal search for the defect's structures."]}}